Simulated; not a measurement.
{"formula": "C26H22N4O4", "space_group": "P-1", "property": "refractive index and optical absorption", "method": {"name": "r²SCAN+rVV10 by independent particles, moved to HSE06's gap, without excitons, local fields, phonons or spin–orbit coupling", "program": "dft", "known_error": "In our tests on three crystals of molecules or rare-gas atoms the refractive index was 6 to 9% too high, partly because their relaxed cells are denser than the measured ones."}, "notes": ["Local fields, which are strong in a molecule or a molecular ion, would lower the index most along its bonds, and can halve the birefringence, though they hardly changed a carbonate's.", "The onsets rest on HSE06's gap, which is too narrow in such crystals, and leave out excitons, which lower a real edge and so take back much of that error, or reverse it. In our two tests, that gap lay 0.3 and 0.4 eV above the measured edge of absorption.", "Coordinates of k are in the reciprocal axes of the conventional cell.", "The remaining notes are on the crystal's structure and ground state.", "In a crystal of molecules, the gap in r²SCAN+rVV10 was typically 35 to 45% narrower than by G₀W₀ in our tests."], "structure": {"cell": {"a": 4.349, "b": 11.24, "c": 11.892, "alpha": 108.54, "beta": 100.41, "gamma": 99}, "sites": [["C", "2i", 0.0203, 0.3962, 0.1286], ["C", "2i", 0.0474, 0.8545, 0.0303], ["C", "2i", 0.1162, 0.2496, 0.9475], ["C", "2i", 0.1447, 0.7077, 0.85], ["C", "2i", 0.1492, 0.3751, 0.0273], ["C", "2i", 0.1777, 0.8331, 0.9294], ["C", "2i", 0.2228, 0.4109, 0.552], ["C", "2i", 0.2523, 0.2232, 0.8386], ["C", "2i", 0.3056, 0.8895, 0.5453], ["C", "2i", 0.3244, 0.8269, 0.4265], ["C", "2i", 0.3848, 0.3066, 0.5136], ["C", "2i", 0.3901, 0.2476, 0.3916], ["C", "2i", 0.4547, 0.8524, 0.638], ["H", "2i", 0.0467, 0.494, 0.1902], ["H", "2i", 0.0713, 0.9511, 0.0935], ["H", "2i", 0.1823, 0.9672, 0.5667], ["H", "2i", 0.2332, 0.4529, 0.6495], ["H", "2i", 0.2451, 0.6904, 0.7708], ["H", "2i", 0.2205, 0.8561, 0.3524], ["H", "2i", 0.276, 0.456, 0.0106], ["H", "2i", 0.3059, 0.9143, 0.9127], ["H", "2i", 0.2719, 0.2809, 0.3231], ["H", "2i", 0.4429, 0.3043, 0.7385], ["H", "2i", 0.4474, 0.9022, 0.7315], ["O", "2i", 0.2477, 0.1143, 0.772], ["O", "2i", 0.373, 0.3286, 0.8188], ["N", "2i", 0.0707, 0.4509, 0.4733], ["N", "2i", 0.4753, 0.7311, 0.3971]], "relaxed_in": "r²SCAN+rVV10", "starting_structure": "a measured one from the Crystallography Open Database"}, "values": {"refractive_index_at_long_wavelengths": 1.87, "electronic_permittivity": 3.49, "refractive_index_at_589_nm": 1.98, "refractive_index_at_589_nm_by_polarisation": {"at 42° from a": 1.66, "at 6° from c": 1.93, "at 31° from b": 2.31}, "birefringence_at_long_wavelengths": 0.465, "birefringence_at_589_nm": 0.644, "abbe_number": 7.3, "onset_of_direct_absorption_at_1_per_μm_eV": 3.05, "onset_above_band_gap_eV": 0.16, "onset_of_direct_absorption_at_10_per_μm_eV": 3.05, "direct_absorption_at_589_nm_per_μm": 0, "efficiency_of_an_ideal_solar_cell_0.5_μm_thick_by_direct_absorption_percent": 3.7}, "ground_state": {"method": "r²SCAN+rVV10", "program": "dft", "energy_above_hull_meV_per_atom": 224, "magnetic_order": "none"}, "notes_on_the_results": {"notes": ["Every transition is moved up by 0.69 eV, which makes the least direct gap 3.05 eV, as in HSE06. The band gap in HSE06 is 2.90 eV, and without phonons nothing is absorbed between the two.", "The transition across r²SCAN+rVV10's least direct gap, at the zone-boundary point k = (0.5, 0, −0.5), is allowed: its Kane energy 2|p|²/m is 2.77 eV, as a mean over polarisations.", "Some polarisation reaches 1 per μm at 3.05 eV, and at 3.55 eV all of them do, a spread of 0.50 eV. The first polarisation lies at 39° from a and the last nearly perpendicular to the ab plane, 88° apart.", "Up to 10 eV, the mean ε₂, smoothed by 0.1 eV, has 5 peaks, of which the lowest in energy and the most prominent are 3.4 at 3.5 eV, 3.8 at 5.0 eV, 4.6 at 6.2 eV and 1.4 at 8.0 eV.", "Sunlight (AM1.5G) offers 2.5 mA/cm² above the band gap of 2.90 eV, of which a film 500 nm thick on a mirror, with no reflection at its front, absorbs 1.6 by direct transitions. With only the radiative loss of a perfect absorber with that gap, a film's efficiency would be 3.7%.", "The remaining notes are on the crystal's structure and ground state.", "Its volume ends 5% smaller than in the measured structure from which it began. The calculation leaves out thermal and zero-point expansion."]}, "run_times": {"this_property": ["HSE06 single point with band energies (56 atoms, 20 k-points, bands at 6 k-points): 44 s on 32 vCPUs (Intel Xeon).", "r²SCAN+rVV10 single point with independent-particle optics (56 atoms, 40 k-points, 20-point k-mesh for the optics, 216 bands, k·p interpolation between the k-points): 36 s on 16 vCPUs (AMD EPYC).", "r²SCAN+rVV10 single point with independent-particle optics (56 atoms, 40 k-points, 1 k-point for the optics, 72 empty bands): 37 s on 16 vCPUs (Intel Xeon).", "Together these used 43 vCPU-minutes."]}}